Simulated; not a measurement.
{"formula": "AgMoBrCl6", "space_group": "P1", "property": "Bader charges", "method": {"name": "r²SCAN+rVV10, with Bader's analysis of the density", "program": "our DFT code", "known_error": "In our tests on over 100 crystals, our DFT code's and VASP's mean charges of an element differed by 0.01 e in the median, and by about 0.3 e at most, in perchlorates, where our DFT code's match a calculation with all the electrons."}, "notes": ["Sites are numbered by element in the order of the structure's list, and are given only where an element's atoms differ by 0.05 e or more.", "A Bader charge is not an oxidation state: in a salt it's usually smaller, and in an alloy it also counts how the atoms share the space.", "Our own script averages the atoms' charges, and gives any maximum of the density on a bond between two like atoms of a non-metal or metalloid to those atoms.", "The remaining notes are on the crystal's structure and ground state.", "r²SCAN+rVV10 puts Cu's and Ag's filled d levels too high, so such a compound's gap is typically 1 to 2 eV too narrow, and can close."], "caution": "The crystal's structure or ground state is in some doubt; see the notes after the results.", "values": {"mean_charges_e": {"Ag": 0.64, "Mo": 2.13, "Br": -0.28, "Cl": -0.42}, "charges_of_unlike_sites_e": {"Cl1": -0.35, "Cl2": -0.48, "Cl3": -0.42, "Cl4": -0.38, "Cl5": -0.47, "Cl6": -0.39}, "mean_basin_volumes_Å3": {"Ag": 22.4, "Mo": 11.1, "Br": 34.5, "Cl": 27.8}}, "structure": {"cell": {"a": 6.232, "b": 6.383, "c": 8.05, "alpha": 62.76, "beta": 64.01, "gamma": 67}, "sites": [["Ag", "1a", 0, 0, 0], ["Mo", "1a", 0.6774, 0.1142, 0.5756], ["Br", "1a", 0.2786, 0.6845, 0.1881], ["Cl", "1a", 0.0854, 0.9591, 0.5014], ["Cl", "1a", 0.2415, 0.2818, 0.6769], ["Cl", "1a", 0.645, 0.1217, 0.2978], ["Cl", "1a", 0.6039, 0.7373, 0.7382], ["Cl", "1a", 0.6456, 0.1287, 0.8754], ["Cl", "1a", 0.7257, 0.5016, 0.4067]], "relaxed_in": "r²SCAN+rVV10", "starting_structure": "a calculated one from the Alexandria database"}, "ground_state": {"method": "r²SCAN+rVV10", "program": "our DFT code", "energy_above_hull_meV_per_atom": 84, "magnetic_order": "none"}, "notes_on_the_results": {"notes": ["The basins leave out 6% of the cell, where the density is under 0.001 electrons per bohr³.", "The remaining notes are on the crystal's structure and ground state.", "The crystal's relaxation moved far from the starting structure."]}, "run_times": {"this_property": ["Our DFT code, r²SCAN+rVV10 single point with Bader charges (9 atoms, 180 k-points): 32 s on 16 vCPUs (Intel Xeon)."]}}